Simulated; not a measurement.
{"formula": "Sr6Ag2S", "space_group": "P2_1/c", "property": "relaxed structure and formation energy", "method": {"name": "r²SCAN", "program": "dft", "known_error": "On alloys and other crystals with few anions or none in our tests, it missed measured formation enthalpies by 0.05 eV per atom and volumes by 1.5% on average. Its competing phases and elements may have used any of our builds. Put on one zero, their energies agreed within 0.13 meV per atom in nine of ten, but about one magnetic run in fifty ended in another state."}, "notes": ["A learned potential took the relaxation's first steps, and DFT finished it. No distortion of lower symmetry was looked for, except any that an order of spins or orbitals brings, so the crystal may be unstable against one.", "The hull is built from a list of measured and predicted phases of these elements, in the same method. Most of those were relaxed by a learned potential and then loosely by DFT, which in a few left the potential's cell as it was.", "In our tests the cohesive energies of 22 transition metals missed by 0.4 eV per atom on average, and a compound carries its elements' errors in proportion.", "The states at the Fermi level are averaged over about 0.1 eV.", "A label such as Sr1 counts that element's sites, in the structure's order.", "The formation energy is relative to fcc Sr (ferromagnetic in r²SCAN, unlike the real metal; the moments lower that metal by about 8 meV per Sr atom), fcc Ag and orthorhombic S₈.", "Our list of phases has no other structure of this formula, so none was compared."], "values": {"formation_energy_eV_per_atom": -0.62, "energy_above_hull_meV_per_atom": 59, "cohesive_energy_eV_per_atom": 2.78, "band_gap_eV": 0.0, "states_at_fermi_level_per_eV_per_atom": 0.72, "unenhanced_sommerfeld_coefficient_mJ_per_K2_per_mol_of_atoms": 1.7, "density_g_per_cm3": 3.66, "volume_Å3_per_atom": 38.98, "magnetic_order": "none", "dimensions_of_bonding": 3, "is_polar": false, "nearest_neighbours_Å": {"Sr–S": 2.95, "Sr–Ag": 3.26}, "neighbours": {"Sr1": "1 S at 2.95 Å and 2 Ag at 3.26 and 3.27 Å", "Sr2": "1 S at 3.01 Å and 3 Ag (1 at 3.37, 1 at 3.40 and 1 at 4.06 Å)", "Sr3": "1 S at 2.97 Å and 3 Ag (1 at 3.28, 1 at 3.46 and 1 at 3.80 Å)", "Ag": "8 Sr at 3.26 to 4.06 Å", "S": "6 Sr (2 at 2.95, 2 at 2.97 and 2 at 3.01 Å) [SSr₆ octahedron]"}, "lowest_mixture_of_other_formulas": [{"formula": "Sr5Ag2", "space_group": "C2/c", "share_of_atoms": 0.778, "formation_energy_eV_per_atom": -0.168, "structure_is_from": "Alexandria"}, {"formula": "SrS", "space_group": "Fm-3m", "share_of_atoms": 0.222, "formation_energy_eV_per_atom": -2.464, "structure_is_from": "the Materials Project"}], "energy_above_that_mixture_meV_per_atom": 59}, "structure": {"cell": {"a": 7.516, "b": 8.387, "c": 13.285, "beta": 123.09}, "sites": [["Sr", "4e", 0.1013, 0.0417, 0.2468], ["Sr", "4e", 0.2319, 0.6859, 0.0686], ["Sr", "4e", 0.389, 0.1803, 0.0646], ["Ag", "4e", 0.306, 0.1098, 0.7594], ["S", "2a", 0, 0, 0]], "relaxed_in": "r²SCAN", "before_relaxation": {"source": "a calculated one from the Alexandria database", "space_group": "P2_1/c", "cell": {"a": 7.472, "b": 8.452, "c": 13.264, "beta": 123.26}, "sites": [["Sr", "4e", 0.1061, 0.0396, 0.249], ["Sr", "4e", 0.2263, 0.6841, 0.0656], ["Sr", "4e", 0.3921, 0.1806, 0.0637], ["Ag", "4e", 0.3057, 0.1112, 0.7569], ["S", "2a", 0, 0, 0]]}}, "notes_on_the_results": {"notes": ["The relaxation ended with a net 0.44 μB in its cell of 18 atoms, which counts as only a trace, so the final run had no spin."]}, "run_times": {"relaxation_and_ground_state": ["The learned potential PET-MAD, first guess at the structure, which DFT may not use (18 atoms): 10 s on 4 vCPUs (Intel Xeon).", "r²SCAN single point (18 atoms, 18 k-points, spin-polarised): 3.1 min on 4 vCPUs (Intel Xeon).", "r²SCAN single point, 2 runs (18 atoms, 60 k-points, light settings): 14 s and 32 s (spin-polarised) on 16 vCPUs.", "r²SCAN relaxation, 2 runs (18 atoms): 25 s (126 k-points, 4 steps) and 3.9 min (60 k-points, spin-polarised, 6 steps) on 16 vCPUs.", "r²SCAN single point with band energies (18 atoms, 72 k-points, bands at 119 k-points): 19 s on 16 vCPUs (AMD EPYC).", "Together these used 1.7 vCPU-hours."]}}